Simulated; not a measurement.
{"material": "amorphous SiO₂/largely crystalline HfO₂ with an oxide layer of 75% Tl and 25% Lu", "family": "dipole layers between amorphous silica and largely crystalline hafnia", "design": {"dopant": "Tl", "codopant": "Lu", "share": 25}, "added_cations_1e14_per_cm2": {"Lu": 1.81, "Tl": 5.44}, "method": "Learned potentials made this structure. NEP89 quenched the two films, and PET-MAD relaxed them, and then, with every mass set to 25 u, melted the middle of the stack at 5000 K, held it at 3200 K for 4.5 ps, cooled it to 1400 K in 9 ps and then to 100 K, and relaxed it. r²SCAN at 500 eV (PAW, Γ point, dipole correction) then relaxed it for up to 12 steps, towards 0.12 eV/Å. Atoms tagged 0 stayed where the potentials put them, and those tagged 2 moved as one body. The undoped stacks' and crystalline oxides' values were calculated beforehand in the DFT code, with the same PAW files. A threshold shift is the vacuum step of a blank, which is the same stack with a layer of HfO₂, less this stack's.", "check_against_measurements": "This method missed its check: for six elements, differences between mean shifts were 0.32 V off, where 0.25 was allowed and predicting no change gives 0.44. That supports a large change's direction, and not its size. The other quantities are unchecked. No measured shift was compared for Lu. No measured shift was compared for Tl.", "limits": "There is no silicon channel, gate metal or fixed charge, and the layer was put at the interface by hand. The potentials have no explicit long-range electrostatics. PET-MAD's energies favour large dipoles more than r²SCAN's do, so it probably exaggerates differences between layers. The slab's free faces can set its gap. The melt's height is fixed by an assumed volume for each oxide, which the added thickness mostly repeats.", "note": "This is one small glass. Its step scatters from glass to glass by 0.6 to 1.2 V, depending on the layer, so only the mean of many is a prediction. A state's shares are as the DFT code divides it among the atoms, and another division would give other shares.", "zero_of_the_shifts": "The blank only adds HfO₂ to HfO₂, which should shift nothing, yet its vacuum step lies 0.26 ± 0.05 V from that of the stack with no layer, for an unknown cause. So the zero of these shifts is unsure by about that much, and those from the blank were mostly more negative than the measured ones.", "threshold_shift_of_all_cells_V": {"mean": -0.872, "standard_error": 0.071, "cells": 125, "mean_from_the_stack_with_no_layer": -0.607}, "r2SCAN": {"vacuum_step_hafnia_less_silica_eV": 0.003, "slab_gap_eV": 3.513, "highest_filled_state_shares": {"O": 0.95, "Si": 0.0, "Hf": 0.04, "Tl": 0.0, "Lu": 0.0}, "lowest_empty_state_shares": {"O": 0.3, "Si": 0.01, "Hf": 0.05, "Tl": 0.64, "Lu": 0.01}, "threshold_shift_V": -1.528, "largest_force_left_eV_per_angstrom": 0.112, "dopants": {"Lu": {"effective_coordination_number": 4.25, "oxygen_bond_angstrom": 2.1, "share_of_its_oxygens_on_Si": 0.67, "share_of_its_oxygens_on_Hf": 0.33}, "Tl": {"effective_coordination_number": 2.98, "oxygen_bond_angstrom": 2.609, "share_of_its_oxygens_on_Si": 0.46, "share_of_its_oxygens_on_Hf": 0.62}}, "Si_O_Si_bridges": 43, "oxygens_on_one_Si": 10, "O_O_bonds": 0}, "structure_from_the_learned_potentials": {"cell_angstrom": [10.5, 10.5, 29.0], "elements": "O Si Si O O O Si O O O O Si O Si Si O Si Si O O O Si Si O O O O O O O O O Si O O O Si Si O O O Si O O O O Si O Si O Si O O O O Si O O Si Si O O Si Si O O Si O Si O O O Hf O O Hf O O Hf O O O Hf Hf Hf O O Hf O O Hf O O Hf O O O Hf O O O O O O Hf Hf O O O O O O O O O O O Hf Hf O O O O O O Hf Hf O O Hf O O Hf Hf Hf O O O O Hf O Hf Hf Hf Tl O O Lu Lu O O O Tl Tl Tl O Tl Tl", "tags": "11011110011110101111101110110111100101000000001100000110011111001001000012212211222112212211122211111112211121121222122111212212221122222111122111111111111111", "positions_angstrom": [[1.615, 2.461, 9.313], [1.823, 8.207, 9.309], [0.545, 3.571, 8.756], [9.44, 1.296, 13.353], [0.027, 4.438, 9.994], [7.684, 2.545, 11.897], [7.321, 4.042, 11.482], [4.433, 6.752, 5.169], [5.133, 9.379, 5.665], [5.459, 10.361, 10.445], [4.836, 5.5, 9.456], [9.73, 5.627, 10.724], [7.374, 0.003, 12.238], [8.955, 9.348, 6.806], [5.537, 3.383, 16.337], [5.259, 4.156, 5.225], [0.212, 8.179, 11.702], [6.703, 9.551, 11.108], [1.485, 9.059, 12.292], [4.358, 1.969, 9.532], [8.642, 4.971, 11.733], [8.358, 6.497, 8.059], [2.748, 9.821, 11.54], [6.088, 4.632, 12.28], [3.06, 3.496, 11.267], [4.256, 7.725, 7.606], [8.924, 6.47, 9.581], [0.197, 6.509, 11.694], [6.817, 6.023, 7.983], [5.502, 4.678, 15.407], [7.792, 9.345, 9.902], [6.098, 8.192, 11.744], [5.604, 0.936, 9.249], [9.848, 2.943, 7.782], [9.446, 10.3, 8.02], [6.955, 2.547, 16.286], [4.066, 5.213, 5.603], [2.893, 2.211, 10.338], [5.896, 3.523, 7.635], [5.955, 1.586, 5.71], [10.474, 4.151, 5.492], [6.244, 3.152, 6.09], [1.408, 8.662, 7.843], [2.59, 8.597, 5.602], [10.284, 9.016, 5.88], [8.441, 7.936, 7.38], [4.808, 8.168, 12.824], [9.322, 0.861, 10.615], [6.064, 0.06, 6.324], [7.864, 3.404, 5.903], [1.165, 8.214, 6.31], [2.559, 4.74, 5.156], [1.379, 4.453, 7.659], [7.237, 1.287, 9.146], [2.551, 0.889, 11.247], [1.242, 4.994, 6.107], [0.971, 6.608, 6.138], [2.535, 6.692, 9.254], [8.533, 1.159, 12.055], [8.514, 0.226, 9.341], [3.968, 9.556, 12.568], [7.007, 4.116, 9.876], [9.262, 3.897, 6.567], [3.867, 6.323, 8.396], [2.92, 9.101, 10.082], [5.434, 0.229, 7.823], [4.122, 8.143, 6.008], [0.418, 8.364, 10.088], [6.134, 4.733, 8.697], [9.126, 5.378, 7.209], [7.634, 10.082, 6.166], [3.843, 5.244, 7.202], [3.714, 2.349, 18.388], [5.55, 7.754, 22.028], [5.548, 10.477, 21.834], [0.289, 2.417, 18.598], [9.049, 7.753, 22.026], [7.301, 5.267, 23.789], [0.289, 7.676, 18.668], [7.284, 3.844, 19.854], [9.052, 10.476, 21.835], [0.298, 2.826, 23.839], [9.049, 3.974, 23.416], [9.037, 4.988, 19.695], [7.381, 2.367, 18.436], [3.798, 5.268, 23.789], [9.047, 2.503, 22.026], [3.76, 7.662, 18.452], [3.798, 8.076, 23.841], [7.299, 2.826, 23.844], [9.041, 10.247, 19.695], [0.297, 6.369, 20.224], [9.09, 1.121, 18.17], [9.05, 9.223, 23.418], [0.3, 8.075, 23.841], [0.3, 0.018, 23.792], [9.18, 8.871, 18.149], [2.055, 4.958, 19.714], [7.301, 7.684, 16.378], [5.445, 8.913, 18.076], [7.291, 6.364, 20.127], [9.13, 6.378, 18.251], [0.31, 9.114, 20.079], [0.298, 5.268, 23.789], [2.05, 3.973, 23.416], [7.411, 7.673, 18.359], [3.765, 9.119, 19.944], [5.562, 1.196, 18.303], [7.299, 0.016, 23.792], [2.009, 1.105, 18.164], [3.825, 3.85, 19.8], [9.051, 5.227, 21.832], [1.946, 3.599, 18.083], [2.05, 10.476, 21.834], [5.55, 5.228, 21.833], [5.55, 2.502, 22.029], [7.297, 9.139, 19.831], [5.55, 3.974, 23.416], [7.299, 6.638, 22.316], [3.806, 6.363, 20.122], [7.366, 1.138, 20.149], [1.925, 6.322, 18.241], [2.05, 2.502, 22.026], [0.302, 1.143, 20.172], [3.799, 2.826, 23.842], [3.799, 1.387, 22.317], [5.571, 5.046, 19.676], [7.3, 8.075, 23.843], [2.048, 5.227, 21.833], [2.049, 9.223, 23.417], [0.302, 3.847, 20.022], [3.739, 1.132, 20.138], [0.298, 6.638, 22.315], [5.55, 9.224, 23.418], [0.298, 1.387, 22.316], [2.049, 7.754, 22.025], [3.799, 0.017, 23.792], [5.568, 6.389, 18.143], [9.138, 3.593, 18.107], [2.058, 10.245, 19.714], [3.622, 7.373, 16.425], [7.298, 1.388, 22.318], [3.799, 6.638, 22.315], [5.527, 10.234, 19.682], [6.658, 10.118, 15.753], [1.968, 8.85, 18.136], [4.152, 2.535, 16.35], [5.521, 6.727, 15.844], [4.233, 5.12, 11.61], [9.451, 8.654, 12.536], [5.466, 8.197, 14.278], [5.6, 3.746, 17.986], [3.014, 9.746, 15.81], [8.823, 3.375, 14.87], [10.258, 9.951, 14.501], [3.878, 6.893, 12.549], [2.191, 5.276, 15.926], [8.064, 6.99, 13.704]]}, "structure_after_r2SCAN": {"cell_angstrom": [10.5, 10.5, 29.0], "elements": "O Si Si O O O Si O O O O Si O Si Si O Si Si O O O Si Si O O O O O O O O O Si O O O Si Si O O O Si O O O O Si O Si O Si O O O O Si O O Si Si O O Si Si O O Si O Si O O O Hf O O Hf O O Hf O O O Hf Hf Hf O O Hf O O Hf O O Hf O O O Hf O O O O O O Hf Hf O O O O O O O O O O O Hf Hf O O O O O O Hf Hf O O Hf O O Hf Hf Hf O O O O Hf O Hf Hf Hf Tl O O Lu Lu O O O Tl Tl Tl O Tl Tl", "tags": "11011110011110101111101110110111100101000000001100000110011111001001000012212211222112212211122211111112211121121222122111212212221122222111122111111111111111", "positions_angstrom": [[1.613, 2.447, 9.291], [1.827, 8.212, 9.314], [0.545, 3.571, 8.756], [9.503, 1.291, 13.325], [0.028, 4.438, 9.989], [7.728, 2.55, 11.874], [7.348, 4.041, 11.472], [4.433, 6.752, 5.169], [5.133, 9.379, 5.665], [5.49, 10.383, 10.452], [4.834, 5.49, 9.449], [9.742, 5.64, 10.721], [7.417, 0.009, 12.225], [8.955, 9.348, 6.806], [5.501, 3.372, 16.351], [5.259, 4.156, 5.225], [0.234, 8.18, 11.717], [6.732, 9.559, 11.104], [1.514, 9.052, 12.297], [4.354, 1.966, 9.512], [8.648, 4.993, 11.719], [8.358, 6.497, 8.059], [2.776, 9.806, 11.544], [6.102, 4.606, 12.269], [3.033, 3.484, 11.237], [4.256, 7.725, 7.606], [8.944, 6.484, 9.57], [0.238, 6.509, 11.669], [6.817, 6.023, 7.983], [5.503, 4.667, 15.412], [7.806, 9.354, 9.887], [6.118, 8.192, 11.7], [5.613, 0.941, 9.247], [9.848, 2.943, 7.782], [9.446, 10.3, 8.02], [6.912, 2.52, 16.296], [4.066, 5.213, 5.603], [2.888, 2.193, 10.319], [5.896, 3.523, 7.635], [5.955, 1.586, 5.71], [10.474, 4.151, 5.492], [6.244, 3.152, 6.09], [1.408, 8.662, 7.843], [2.59, 8.597, 5.602], [10.284, 9.016, 5.88], [8.441, 7.936, 7.38], [4.842, 8.145, 12.784], [9.346, 0.867, 10.592], [6.064, 0.06, 6.324], [7.864, 3.404, 5.903], [1.165, 8.214, 6.31], [2.559, 4.74, 5.156], [1.379, 4.453, 7.659], [7.246, 1.292, 9.121], [2.572, 0.875, 11.236], [1.242, 4.994, 6.107], [0.971, 6.608, 6.138], [2.528, 6.692, 9.236], [8.576, 1.166, 12.044], [8.523, 0.234, 9.336], [4.01, 9.545, 12.558], [7.018, 4.117, 9.865], [9.262, 3.897, 6.567], [3.867, 6.323, 8.396], [2.94, 9.095, 10.077], [5.434, 0.229, 7.823], [4.122, 8.143, 6.008], [0.43, 8.391, 10.1], [6.134, 4.733, 8.697], [9.126, 5.378, 7.209], [7.634, 10.082, 6.166], [3.843, 5.244, 7.202], [3.675, 2.374, 18.403], [5.517, 7.779, 22.037], [5.516, 10.502, 21.844], [0.255, 2.446, 18.614], [9.017, 7.779, 22.036], [7.269, 5.293, 23.798], [0.257, 7.711, 18.684], [7.246, 3.868, 19.868], [9.019, 10.502, 21.844], [0.266, 2.852, 23.848], [9.017, 4.0, 23.425], [9.004, 5.012, 19.705], [7.35, 2.39, 18.46], [3.766, 5.293, 23.799], [9.015, 2.528, 22.036], [3.733, 7.692, 18.478], [3.766, 8.101, 23.85], [7.266, 2.851, 23.854], [9.012, 10.275, 19.71], [0.27, 6.39, 20.225], [9.056, 1.145, 18.178], [9.018, 9.249, 23.427], [0.267, 8.101, 23.85], [0.268, 0.044, 23.801], [9.139, 8.897, 18.171], [2.021, 4.987, 19.73], [7.281, 7.675, 16.396], [5.44, 8.932, 18.099], [7.259, 6.388, 20.123], [9.108, 6.4, 18.261], [0.281, 9.136, 20.093], [0.266, 5.294, 23.799], [2.017, 3.999, 23.425], [7.385, 7.699, 18.395], [3.731, 9.142, 19.949], [5.531, 1.21, 18.318], [7.267, 0.042, 23.801], [1.976, 1.133, 18.175], [3.799, 3.878, 19.802], [9.018, 5.253, 21.841], [1.915, 3.637, 18.098], [2.018, 10.502, 21.844], [5.517, 5.253, 21.842], [5.517, 2.528, 22.038], [7.271, 9.163, 19.858], [5.517, 4.0, 23.425], [7.266, 6.664, 22.325], [3.77, 6.387, 20.131], [7.335, 1.162, 20.155], [1.903, 6.353, 18.251], [2.017, 2.528, 22.036], [0.269, 1.166, 20.176], [3.767, 2.852, 23.851], [3.766, 1.413, 22.327], [5.536, 5.063, 19.688], [7.267, 8.101, 23.852], [2.016, 5.253, 21.842], [2.017, 9.249, 23.426], [0.265, 3.868, 20.033], [3.706, 1.155, 20.143], [0.266, 6.663, 22.324], [5.518, 9.25, 23.427], [0.265, 1.413, 22.326], [2.016, 7.78, 22.034], [3.767, 0.043, 23.802], [5.516, 6.396, 18.147], [9.099, 3.626, 18.113], [2.024, 10.276, 19.727], [3.595, 7.433, 16.433], [7.266, 1.414, 22.327], [3.766, 6.664, 22.324], [5.5, 10.261, 19.703], [6.543, 10.091, 15.815], [1.939, 8.888, 18.141], [4.104, 2.55, 16.364], [5.484, 6.708, 15.893], [4.236, 5.084, 11.628], [9.472, 8.626, 12.555], [5.514, 8.09, 14.226], [5.579, 3.761, 17.987], [2.902, 9.735, 15.813], [8.747, 3.332, 14.938], [10.138, 9.95, 14.55], [3.869, 6.913, 12.458], [2.126, 5.306, 15.986], [8.103, 6.969, 13.836]]}, "run_times": ["melt and quench of 2 cells with the learned potential PET-MAD, 64 runs (158 atoms): 1,978 to 5,809 s each on 4 vCPUs (AMD EPYC, Intel Xeon).", "r²SCAN relaxation, 126 runs (158 atoms): 113 to 1,008 s each on 16 vCPUs (AMD EPYC, Intel Xeon).", "HSE06 single point, 3 runs (158 atoms): 393 to 486 s each on 16 vCPUs (AMD EPYC)."]}